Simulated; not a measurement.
{"material": "amorphous Si₇₈B₁₄Ca₈ oxynitride with 78% N", "nominal_atomic_percent": {"B": 6.01, "Ca": 3.43, "N": 44.54, "O": 12.56, "Si": 33.46}, "how_its_cells_were_made": "The learned potential PET-MAD-S 1.6 cooled 6 melts of about 99 atoms (starting temperature 3900 to 4300 K) at 110 to 120 K/ps, with its pressure corrected to DFT's, to 45% of their starting temperature, and then to 300 K in a few ps. VASP, in r²SCAN+rVV10 without spin, then relaxed each glass's atoms and volume at 0 K. Springs kept the hot anions from pairing. So fast a quench leaves more disorder than a real glass has, and the composition may really crystallise or unmix.", "cell": "Number 5 of 6. One cell's values scatter about the glass's.", "atoms_in_the_cell": {"B": 6, "Ca": 3, "N": 44, "O": 12, "Si": 33}, "structure": {"method": "A learned potential's quench, last relaxed in r²SCAN+rVV10 by our DFT code.", "cubic_cell_side_angstrom": 10.242, "positions_angstrom": {"B": [[8.44, 9.25, 2.14], [0.04, 5.08, 7.35], [2.83, 9.6, 7.23], [5.36, 1.71, 7.22], [4.33, 8.7, 9.27], [4.77, 8.38, 6.6]], "Ca": [[5.73, 10.03, 2.17], [6.8, 3.62, 9.12], [3.5, 4.05, 9.23]], "N": [[5.64, 6.85, 3.89], [0.5, 5.2, 8.73], [5.47, 3.34, 3.28], [2.3, 9.57, 5.86], [3.79, 6.87, 1.8], [0.41, 4.06, 1.1], [4.85, 9.12, 5.36], [1.72, 0.85, 1.71], [0.83, 7.84, 8.49], [1.1, 5.62, 6.49], [7.6, 5.41, 2.73], [5.2, 4.67, 0.64], [5.08, 2.58, 6.07], [0.32, 5.77, 3.34], [8.11, 8.17, 8.78], [7.94, 2.51, 6.88], [5.2, 7.29, 9.4], [4.99, 2.1, 8.53], [7.75, 9.52, 0.9], [3.02, 8.74, 10.18], [6.23, 0.83, 4.15], [0.07, 2.28, 8.56], [3.16, 6.08, 8.31], [6.51, 4.74, 5.48], [7.66, 9.09, 5.92], [5.42, 9.65, 9.83], [1.72, 3.75, 4.3], [9.76, 0.04, 6.85], [8.24, 6.61, 5.01], [9.47, 6.76, 0.53], [8.55, 3.81, 4.34], [2.58, 6.69, 4.33], [3.45, 1.34, 4.35], [7.88, 8.38, 3.15], [5.55, 7.15, 6.67], [9.34, 1.56, 0.79], [0.22, 9.42, 0.02], [8.11, 0.53, 8.61], [2.09, 0.12, 8.21], [2.85, 3.61, 1.83], [4.39, 1.82, 1.02], [3.95, 8.82, 7.71], [0.1, 8.46, 4.71], [6.38, 7.37, 1.18]], "O": [[2.28, 2.31, 9.65], [9.57, 9.91, 2.52], [6.75, 1.68, 0.3], [5.33, 4.81, 7.81], [1.4, 8.07, 2.27], [3.64, 8.93, 3.16], [3.71, 4.87, 5.73], [2.11, 2.37, 6.72], [8.77, 4.04, 9.89], [5.96, 0.51, 6.94], [9.0, 4.87, 6.96], [0.77, 1.14, 4.77]], "Si": [[9.94, 2.88, 10.21], [2.01, 2.17, 5.02], [4.73, 6.42, 8.0], [8.36, 9.41, 7.57], [9.08, 1.53, 7.6], [1.58, 9.16, 9.31], [0.22, 0.32, 1.31], [8.07, 0.72, 0.04], [6.95, 7.0, 2.69], [2.17, 5.21, 5.24], [3.5, 9.88, 4.68], [8.17, 3.85, 6.01], [6.91, 4.17, 3.72], [5.08, 2.01, 4.42], [6.52, 6.51, 5.39], [9.89, 5.28, 0.03], [4.6, 3.49, 1.74], [6.31, 10.08, 5.49], [1.36, 4.23, 2.58], [0.61, 9.93, 5.56], [2.66, 1.99, 1.05], [5.07, 6.38, 0.69], [5.06, 4.21, 6.27], [1.63, 1.74, 8.2], [6.75, 8.41, 10.04], [9.67, 7.95, 9.64], [4.02, 7.16, 3.5], [2.81, 8.23, 1.51], [1.04, 7.32, 3.7], [1.58, 6.38, 8.04], [8.62, 8.25, 4.73], [8.97, 5.43, 3.83], [5.28, 1.16, 9.88]]}}, "density": {"method": "The volume that VASP's r²SCAN+rVV10 gave after the learned potential's quench.", "known_error": "It was 4% from the measured density (root mean square) in 45 oxide glasses and dense films.", "g_per_cm3": 2.97}, "thermal_conductivity": {"method": "Calculated by the harmonic theory of Allen and Feldman, in r²SCAN+rVV10 without spin, by our plane-wave PAW DFT code. That relaxed the cell's atoms again at its volume, to 0.003 eV/Å, and found its force constants by perturbation theory, at 500 eV and Γ. They were interpolated to 4×4×4 wavevectors, with the long-ranged forces of the Born charges. A mode's diffusivity sums its couplings to the others by the heat flux, and we gave that sum's delta function a Gaussian's standard deviation of 1.9 meV, which is four spacings of the lower half of the modes. The modes have Bose–Einstein statistics, and the structure is frozen at every temperature. Anharmonicity, the long free paths of sound waves, any electrons' heat and a film's interfaces are left out.", "known_error": "It usually reads low, and it failed its check on films. For about 55 bulk oxide glasses at room temperature, it gave a median 0.8 of the measured value, and 0.65 to 1.1 for eight in ten. About a quarter of those were measured as diffusivities, which we multiplied by our own heat capacities. For 19 oxide and nitride films the median was 0.8 too, but that range was 0.5 to 1.6, and it predicted the changes between one laboratory's films no better than assuming none. In–Zn and In–Ga–Zn oxides read 0.45 to 0.75, and no oxide of Hf or Zr could be checked. Other temperatures are nearly unchecked, and the cold values can be much lower still, as Si₃N₄'s was at 100 K.", "cautions": ["Some of these results are doubtful; see the notes after them."], "at_300_k_w_per_m_k": 1.16, "along_x_y_and_z_at_300_k_w_per_m_k": [1.21, 1.18, 1.08], "by_temperature_w_per_m_k": {"100 K": 0.42, "150 K": 0.678, "200 K": 0.882, "250 K": 1.04, "300 K": 1.16, "400 K": 1.32, "500 K": 1.42, "600 K": 1.48}, "notes_on_the_results": {"cautions": ["In this cell, halving or doubling the Gaussian changes the value at 100 K by 15%."]}}, "dielectric_response": {"method": "Perturbation theory in r²SCAN+rVV10 by our DFT code, on a shifted 2×2×2 mesh, with the ions' part from the harmonic modes at Γ. One soft mode can dominate that part in a cell.", "known_error": "These weren't themselves checked against measurements. In 356 oxide cells both constants were a median 2% above those of a method in VASP, whose static constant erred by about 25% against measured oxides. That one was 1.6 to 1.8 times too high for five of nine films with much La or Zr, and only 0.4 to 0.6 of the four highest measured constants, those of Nb₂O₅, SrTa₂O₆, LaLuO₃ and a bismuth borate.", "electronic_dielectric_constant": 3.86, "static_dielectric_constant": 8.54, "mean_born_charges_e": {"B": 2.15, "Ca": 2.46, "N": -2.35, "O": -2.04, "Si": 3.27}}, "run_times": ["r²SCAN+rVV10 relaxation, perturbation theory with a field and Allen–Feldman sums in our DFT code (98 atoms): 396 s on 16 vCPUs (AMD EPYC)."]}